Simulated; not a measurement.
{"formula": "Rb2PaBr4Cl2", "space_group": "C2/m", "property": "Bader charges", "method": {"name": "r²SCAN+rVV10, with Bader's analysis of the density", "program": "our DFT code", "known_error": "In our tests on over 100 crystals, our DFT code's and VASP's mean charges of an element differed by 0.01 e in the median, and by about 0.3 e at most, in perchlorates, where our DFT code's match a calculation with all the electrons."}, "notes": ["A Bader charge is not an oxidation state: in a salt it's usually smaller, and in an alloy it also counts how the atoms share the space.", "Our own script averages the atoms' charges, and gives any maximum of the density on a bond between two like atoms of a non-metal or metalloid to those atoms.", "The values leave out spin–orbit coupling.", "The remaining notes are on the crystal's structure and ground state.", "Few compounds of Pa have been made, so a missing competing phase is likelier than usual.", "A partly filled 5f shell has several states in r²SCAN, and a calculation can end in one that is up to 0.1 eV per atom above the lowest, with another gap and another ranking of the magnetic orders.", "r²SCAN puts the filled 5f levels of protactinium too high and the empty ones too low, so the real gap may be much wider than r²SCAN's, as it was by 1.5 to 2 eV in our tests of three dioxides.", "With spin–orbit coupling a gap in r²SCAN+rVV10 is usually too narrow, so it needn't be nearer the real one than the gap without.", "r²SCAN+rVV10 can choose the wrong magnetic order, or give one to a crystal that really has none."], "caution": "The crystal's structure or ground state is in some doubt; see the notes after the results.", "structure": {"cell": {"a": 12.766, "b": 7.732, "c": 6.19, "beta": 95.55}, "sites": [["Rb", "4i", 0.3401, 0, 0.7221], ["Pa", "2a", 0, 0, 0], ["Br", "8j", 0.0999, 0.261, 0.7802], ["Cl", "4i", 0.1596, 0, 0.2971]], "relaxed_in": "r²SCAN+rVV10", "starting_structure": "a calculated one from the Alexandria database"}, "values": {"mean_charges_e": {"Rb": 0.88, "Pa": 2.37, "Br": -0.68, "Cl": -0.7}, "mean_basin_volumes_Å3": {"Rb": 29.6, "Pa": 20.1, "Br": 39.6, "Cl": 33.2}}, "ground_state": {"method": "r²SCAN+rVV10", "program": "our DFT code", "energy_above_hull_meV_per_atom": 0, "magnetic_order": "ferromagnetic", "kind_of_order_is_decided_in_this_method": false}, "notes_on_the_results": {"notes": ["The remaining notes are on the crystal's structure and ground state.", "The ground state's moments on protactinium are the spins alone, without the orbital moments that spin–orbit coupling brings. The real moments on protactinium, and their order, may be quite different, or they may vanish.", "The magnetic order is undecided, since the lowest states are too close to rank with confidence.", "The gap depends on the order: in r²SCAN+rVV10 and on the same k-points, another state, with opposed spins and no net moment, has a gap that is 0.06 eV wider."]}, "run_times": {"this_property": ["Our DFT code, r²SCAN+rVV10 single point with Bader charges (9 atoms, 144 k-points, spin-polarised): 15 s on 16 vCPUs (AMD EPYC)."]}}